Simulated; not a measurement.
{"formula": "Ca3SeO6", "space_group": "P2_1/c", "property": "refractive index and optical absorption", "method": {"name": "r²SCAN by independent particles, moved to HSE06's gap, without excitons, local fields, phonons or spin–orbit coupling", "program": "dft", "known_error": "In our tests on 54 crystals with direct gaps over 1.2 eV, it missed the refractive index measured below the gap by 3% on average, while Abbe numbers were about a quarter too high, and absorption near the edge was often only half the measured."}, "notes": ["The remaining notes are on the crystal's structure and ground state.", "The gap in r²SCAN is typically 20 to 30% too narrow, by our tests."], "structure": {"cell": {"a": 5.455, "b": 5.657, "c": 9.547, "beta": 125.02}, "sites": [["Ca", "2a", 0, 0, 0], ["Ca", "4e", 0.2328, 0.0532, 0.7474], ["Se", "2d", 0.5, 0, 0.5], ["O", "4e", 0.1885, 0.1764, 0.4562], ["O", "4e", 0.2712, 0.736, 0.4404], ["O", "4e", 0.3786, 0.0405, 0.2814]], "relaxed_in": "r²SCAN", "starting_structure": "a guess, made by putting other elements into another crystal's structure, and relaxing or resizing it with learned potentials"}, "values": {"refractive_index_at_long_wavelengths": 1.84, "electronic_permittivity": 3.39, "refractive_index_at_589_nm": 1.87, "refractive_index_at_589_nm_by_polarisation": {"at 24° from c": 1.86, "at 11° from a": 1.87, "along b": 1.87}, "birefringence_at_long_wavelengths": 0.014, "birefringence_at_589_nm": 0.015, "abbe_number": 49, "onset_of_direct_absorption_at_1_per_μm_eV": 5.26, "onset_above_band_gap_eV": 0.45, "onset_of_direct_absorption_at_10_per_μm_eV": 5.77, "direct_absorption_at_589_nm_per_μm": 0, "efficiency_of_an_ideal_solar_cell_0.5_μm_thick_by_direct_absorption_percent": 0.0}, "ground_state": {"method": "r²SCAN", "program": "dft", "energy_above_hull_meV_per_atom": 9, "magnetic_order": "none"}, "notes_on_the_results": {"notes": ["Every transition is moved up by 1.34 eV, which makes the least direct gap 5.02 eV, as in HSE06. The band gap in HSE06 is 4.81 eV, and without phonons nothing is absorbed between the two.", "The transition across r²SCAN's least direct gap, at Γ, is forbidden or nearly so: its Kane energy 2|p|²/m is under 0.01 eV. The first transition at that point whose mean Kane energy is 1 eV or more lies 0.69 eV higher.", "Some polarisation reaches 1 per μm at 5.23 eV, and at 5.36 eV all of them do, a spread of 0.13 eV. The first polarisation lies along b and the last at 51° from c, 90° apart.", "Up to 12 eV, the mean ε₂, smoothed by 0.1 eV, has peaks of 1.9 at 6.3 eV and 8.1 at 11.1 eV.", "The onsets share the error of HSE06's gap. In our tests on crystals other than halides to which it gave 4 to 6 eV, HSE06 missed 14 measured band gaps by 0.4 eV on average, nearly always too narrow, and 28 edges of absorption by as much, either way."]}, "run_times": {"this_property": ["HSE06 single point with band energies (20 atoms, 24 k-points, bands at 4 k-points): 17 s on 16 vCPUs (AMD EPYC).", "r²SCAN single point with independent-particle optics (20 atoms, 72 k-points, 36-point k-mesh for the optics, 167 bands, k·p interpolation between the k-points): 86 s on 4 vCPUs (AMD EPYC).", "r²SCAN single point with independent-particle optics (20 atoms, 72 k-points, 1 k-point for the optics, 63 empty bands): 24 s on 4 vCPUs (AMD EPYC).", "Together these used 12 vCPU-minutes."]}}